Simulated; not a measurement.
{"formula": "La4Ru2In", "space_group": "P1", "property": "relaxed structure and formation energy", "method": {"name": "r²SCAN", "program": "dft", "known_error": "On alloys and other crystals with few anions or none in our tests, it missed measured formation enthalpies by 0.05 eV per atom and volumes by 1.5% on average. Its competing phases and elements may have used any of our builds. Put on one zero, their energies agreed within 0.13 meV per atom in nine of ten, but about one magnetic run in fifty ended in another state."}, "notes": ["The hull is built from a list of measured and predicted phases of these elements, in the same method. Most of those were relaxed by a learned potential and then loosely by DFT, which in a few left the potential's cell as it was.", "In our tests the cohesive energies of 22 transition metals missed by 0.4 eV per atom on average, and a compound carries its elements' errors in proportion.", "The states at the Fermi level are averaged over about 0.1 eV.", "A label such as La1 counts that element's sites, in the structure's order.", "The formation energy is relative to double hcp La, hcp Ru and tetragonal In.", "Our list of phases has no other structure of this formula, so none was compared."], "caution": "Some of these results are doubtful; see the notes after them.", "structure": {"cell": {"a": 7.146, "b": 7.348, "c": 8.761, "alpha": 107.25, "beta": 99.24, "gamma": 105.23}, "sites": [["La", "1a", 0, 0, 0], ["La", "1a", 0.0295, 0.8983, 0.4238], ["La", "1a", 0.2124, 0.6136, 0.7736], ["La", "1a", 0.3984, 0.543, 0.1901], ["La", "1a", 0.5752, 0.3897, 0.5607], ["La", "1a", 0.5499, 0.0412, 0.1235], ["La", "1a", 0.6251, 0.9274, 0.617], ["La", "1a", 0.8377, 0.4587, 0.0041], ["Ru", "1a", 0.22, 0.8471, 0.1502], ["Ru", "1a", 0.5688, 0.6181, 0.8518], ["Ru", "1a", 0.7068, 0.5329, 0.3346], ["Ru", "1a", 0.9241, 0.1845, 0.6525], ["In", "1a", 0.0018, 0.3523, 0.3772], ["In", "1a", 0.3255, 0.2017, 0.8127]], "relaxed_in": "r²SCAN", "before_relaxation": {"source": "a calculated one from the Alexandria database", "space_group": "P1", "cell": {"a": 7.203, "b": 7.276, "c": 8.908, "alpha": 104.72, "beta": 107.71, "gamma": 105.83}, "sites": [["La", "1a", 0, 0, 0], ["La", "1a", 0.0346, 0.9159, 0.408], ["La", "1a", 0.2344, 0.6841, 0.7831], ["La", "1a", 0.4461, 0.5643, 0.1986], ["La", "1a", 0.5534, 0.4126, 0.5804], ["La", "1a", 0.5991, 0.0996, 0.1795], ["La", "1a", 0.6525, 0.9639, 0.5952], ["La", "1a", 0.8737, 0.4743, 0.0053], ["Ru", "1a", 0.2722, 0.8694, 0.1915], ["Ru", "1a", 0.6359, 0.6864, 0.9659], ["Ru", "1a", 0.8033, 0.5948, 0.4629], ["Ru", "1a", 0.9313, 0.2786, 0.6206], ["In", "1a", 0.0856, 0.4214, 0.3792], ["In", "1a", 0.3089, 0.2361, 0.8178]]}}, "values": {"formation_energy_eV_per_atom": -0.363, "energy_above_hull_meV_per_atom": 69, "cohesive_energy_eV_per_atom": 4.75, "band_gap_eV": 0.0, "states_at_fermi_level_per_eV_per_atom": 0.71, "unenhanced_sommerfeld_coefficient_mJ_per_K2_per_mol_of_atoms": 1.68, "density_g_per_cm3": 7.08, "volume_Å3_per_atom": 29.25, "magnetic_order": "none", "dimensions_of_bonding": 3, "is_polar": true, "nearest_neighbours_Å": {"La–Ru": 2.36, "Ru–In": 2.8}, "neighbours": {"La1": "3 Ru (1 at 2.57, 1 at 3.33 and 1 at 3.70 Å), 2 In at 3.34 and 3.54 Å and 8 La at 3.61 to 3.98 Å", "La2": "3 Ru (1 at 2.80, 1 at 2.84 and 1 at 2.92 Å), 3 In (1 at 3.43, 1 at 3.53 and 1 at 3.86 Å) and 3 La (1 at 3.60, 1 at 3.85 and 1 at 3.98 Å)", "La3": "3 Ru (1 at 2.52, 1 at 3.04 and 1 at 3.22 Å), 2 In at 3.30 and 3.43 Å and 6 La at 3.61 to 3.94 Å", "La4": "3 Ru (1 at 2.39, 1 at 2.93 and 1 at 3.51 Å, the nearest two 138° apart), 2 In at 3.37 and 3.67 Å and 8 La at 3.74 to 4.02 Å", "La5": "3 Ru (1 at 2.62, 1 at 2.69 and 1 at 3.35 Å, the nearest two 124° apart), 2 In at 3.43 and 3.70 Å and 6 La at 3.67 to 3.87 Å", "La6": "3 Ru (1 at 2.50, 1 at 3.31 and 1 at 3.36 Å), 2 In at 3.38 and 3.59 Å and 7 La at 3.61 to 4.02 Å", "La7": "3 Ru (1 at 2.36, 1 at 3.46 and 1 at 3.48 Å), 7 La at 3.60 to 4.05 Å and 1 In at 3.60 Å", "La8": "4 Ru at 2.85 to 3.39 Å, 2 In at 3.51 and 3.67 Å and 8 La at 3.74 to 3.89 Å", "Ru1": "6 La (2 at 2.50 to 2.57 and 4 at 2.92 to 3.22 Å, the nearest two 97° apart) [octahedron, uneven bonds, angles 72 to 132°]", "Ru2": "7 La (3 at 2.52 to 2.85 and 4 at 3.33 to 3.51 Å) and 1 In at 2.98 Å", "Ru3": "6 La (1 at 2.39 and 5 at 2.69 to 3.46 Å) and 1 In at 2.80 Å", "Ru4": "5 La (1 at 2.36 and 4 at 2.80 to 3.39 Å) and 2 In at 2.94 and 3.08 Å", "In1": "2 Ru at 2.80 and 3.08 Å and 7 La at 3.30 to 3.70 Å", "In2": "2 Ru at 2.94 and 2.98 Å (101° apart) and 8 La at 3.34 to 3.60 Å"}, "lowest_mixture_of_other_formulas": [{"formula": "La5Ru3In2", "space_group": "I2_13", "share_of_atoms": 0.476, "formation_energy_eV_per_atom": -0.464, "structure_is_by_analogy": true}, {"formula": "La2Ru", "space_group": "Pnma", "share_of_atoms": 0.286, "formation_energy_eV_per_atom": -0.319, "structure_is_from": "OQMD"}, {"formula": "La3RuIn", "space_group": "P6_3/mmc", "share_of_atoms": 0.238, "formation_energy_eV_per_atom": -0.502, "structure_is_from": "OQMD"}], "energy_above_that_mixture_meV_per_atom": 69}, "notes_on_the_results": {"notes": ["DFT reaches this structure both by itself and after a learned potential has taken the relaxation's first steps. No distortion of lower symmetry was looked for, except any that an order of spins or orbitals brings, so the crystal may be unstable against one.", "The crystal's relaxation moved far from the starting structure.", "No lower state came from starting with parallel spins."]}, "run_times": {"relaxation_and_ground_state": ["The learned potential PET-MAD, first guess at the structure, which DFT may not use (14 atoms): 12 s on 4 vCPUs (Intel Xeon).", "r²SCAN single point, 6 runs (14 atoms): from 11 s (80 k-points, light settings) to 46 s (245 k-points) on 16 vCPUs (AMD EPYC), summing to 3.4 min.", "r²SCAN relaxation, 4 runs (14 atoms): from 14 s (45 k-points, 2 steps) to 2.7 min (45 k-points, 17 steps) on 16 vCPUs (AMD EPYC), summing to 6.0 min.", "r²SCAN single point with band energies (14 atoms, 120 k-points, bands at 340 k-points): 86 s on 16 vCPUs (Intel Xeon).", "Together these used 2.9 vCPU-hours."]}}